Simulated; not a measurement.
{"formula": "Mg2Rh3O8", "space_group": "C2/m", "property": "Bader charges", "method": {"name": "r²SCAN, with Bader's analysis of the density", "program": "our DFT code", "known_error": "In our tests on over 100 crystals, our DFT code's and VASP's mean charges of an element differed by 0.01 e in the median, and by about 0.3 e at most, in perchlorates, where our DFT code's match a calculation with all the electrons."}, "notes": ["Sites are numbered by element in the order of the structure's list, and are given only where an element's atoms differ by 0.05 e or more.", "A Bader charge is not an oxidation state: in a salt it's usually smaller, and in an alloy it also counts how the atoms share the space.", "Our own script averages the atoms' charges, and gives any maximum of the density on a bond between two like atoms of a non-metal or metalloid to those atoms.", "Electrons between the atoms, as in an electride, count as an atom's unless the density has a maximum there.", "The remaining notes are on the crystal's structure and ground state.", "Without a U, r²SCAN can turn an insulating oxide or halide with moments into a metal.", "r²SCAN can give a metal moments that are too large, or that the real one lacks, and can choose the wrong order."], "caution": "The crystal's structure or ground state is in some doubt; see the notes after the results.", "structure": {"cell": {"a": 9.676, "b": 5.94, "c": 5.183, "beta": 100.89}, "sites": [["Mg", "4i", 0.2902, 0, 0.9195], ["Rh", "2a", 0, 0, 0], ["Rh", "4h", 0, 0.2563, 0.5], ["O", "4i", 0.1016, 0, 0.3723], ["O", "4i", 0.3943, 0, 0.6202], ["O", "8j", 0.121, 0.2298, 0.8602]], "relaxed_in": "r²SCAN", "starting_structure": "a calculated one from the Alexandria database"}, "values": {"mean_charges_e": {"Mg": 1.76, "Rh": 1.61, "O": -1.04}, "charges_of_unlike_sites_e": {"Rh1": 1.49, "Rh2": 1.66, "O1": -0.89, "O2": -0.96, "O3": -1.16}, "mean_basin_volumes_Å3": {"Mg": 5.2, "Rh": 11.0, "O": 12.9}}, "ground_state": {"method": "r²SCAN", "program": "our DFT code", "energy_above_hull_meV_per_atom": 106, "magnetic_order": "antiferromagnetic", "kind_of_order_is_decided_in_this_method": false}, "notes_on_the_results": {"notes": ["The remaining notes are on the crystal's structure and ground state.", "Another structure of this formula, one built by analogy in space group P6_3mc, lies 36 meV per atom below the crystal.", "The magnetic order is undecided, since the lowest states are too close to rank with confidence.", "The ground state leaves out spin–orbit coupling, which is strong on Rh, and can change or remove the moments, and with them the order and any gap."]}, "run_times": {"this_property": ["Our DFT code, r²SCAN single point with Bader charges (26 atoms, 360 k-points, spin-polarised): 86 s on 16 vCPUs (AMD EPYC)."]}}